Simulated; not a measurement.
{"property": "migration barrier, by several methods", "host": "Al2O3", "host_structure": "corundum", "defect": "interstitial Ga", "charge": 3, "unpaired_electrons": 0, "definition": "The highest point of the lowest path that was found on which the guest can travel without end in at least one direction, counted from the defect's lowest form (a form is a relaxed local minimum), at a fixed charge and spin. As for diffusion in equilibrium, the path needn't pass through that form, though a guest that starts there has to get out of it first. The guest may take a host atom's site while that atom stays beside it (within 3.3 Å for the lowest form, unless the path has a lower one, and about 4.7 Å on the way, or 0.3 Å more in the larger cell). It leaves out the energy to form the defect, and any trapping at others. That path is r²SCAN's, for travel in all three dimensions. A rough first look in r²SCAN tried the charges +3 and +1. This one was taken as the lowest of those over part of the gap. It needn't be the stable one at a given Fermi level.", "in_every_method": "The structures are r²SCAN's, in fixed supercells on the host's r²SCAN lattice, and the other methods' values are at those. A method shares the doubts of those that it builds on. There is no zero-point, thermal or spin–orbit term, and the two functionals have no added dispersion term. The values are for supercells with no spin polarisation, and a state with opposite moments on two parts of the defect can be lower. A charged cell has a uniform background, and no correction, which would nearly cancel in a barrier.", "check_against_measurements": "The only measured barriers of interstitials in oxides were of H, Li and He in TiO₂, SnO₂ and In₂O₃. The methods agreed far better with each other than with those. The search can miss a lower form or path, which no later method would mend, and a measured barrier can include trapping or be along a harder direction.", "methods": [{"method": "r²SCAN", "program": "dft", "how": "Plane-wave PAW DFT, on the host's r²SCAN lattice, with the supercell fixed and all atoms free. Forms were relaxed from many starts and joined by climbing-image elastic bands, in r²SCAN at 420 eV, in 80 sites with one mean-value k-point. The search then went on from its low forms and hops in 270 sites with the Γ point. In all it took 109 relaxations and 94 bands in r²SCAN. r²SCAN's barrier is from single points on the deciding structures, at 520 eV with one mean-value k-point. Those runs were made earlier, and aren't among the times below.", "known_error": "It missed 5 measured barriers in oxides by 0.42 eV on average (at worst 1.16 too low).", "barrier_eV": 2.74}, {"method": "HSE06", "program": "dft", "how": "r²SCAN's value, plus the change from r²SCAN to HSE06 in self-consistent single points, in 80 sites at 520 eV with one mean-value k-point.", "known_error": "It missed 5 measured barriers in oxides by 0.44 eV on average (at worst 1.17 too low).", "barrier_eV": 2.67}, {"method": "RPA+ on r²SCAN's orbitals", "program": "dft", "how": "r²SCAN's value, plus the change from r²SCAN to exact exchange with random-phase correlation and a local short-range correction, evaluated once on r²SCAN's orbitals. That is for the whole cell of 80 sites at 500 eV, without the cores' correlation, at the one k-point (½, ½, 0).", "known_error": "It missed 5 measured barriers in oxides by 0.47 eV on average (at worst 1.16 too low). Another k-point moved its change by up to 0.24 eV in a test with a small gap, and by 0.03 or less in four others.", "barrier_eV": 2.86, "each_run_with_its_scf": ["5.8 minutes on 32 vCPUs, with 14 GiB", "5.9 minutes on 32 vCPUs, with 14 GiB"]}, {"method": "RPA+ on HSE06's orbitals", "program": "dft", "how": "HSE06's value, plus the change from HSE06 to exact exchange with random-phase correlation and a local short-range correction, evaluated once on HSE06's orbitals. That is for the whole cell of 80 sites at 500 eV, without the cores' correlation, at the one k-point (½, ½, 0).", "known_error": "It missed 5 measured barriers in oxides by 0.47 eV on average (at worst 1.16 too low). Other k-points moved its change by up to 0.05 eV in five hops in Si and Ge.", "barrier_eV": 2.85, "each_run_with_its_scf": ["8.5 minutes on 32 vCPUs, with 20 GiB", "7.6 minutes on 32 vCPUs, with 20 GiB"]}, {"method": "CCSD(T) embedded in RPA+", "program": "dft", "how": "The value in RPA+ on HSE06's orbitals, plus the change when coupled cluster with singles, doubles and perturbative triples replaces it for a region around the defect, in the same cell and at the same k-point. It keeps about 8 to 11 virtual natural orbitals for each occupied one, with an MP2 correction for more. The rest of the crystal stays in RPA+.", "known_error": "It missed 5 measured barriers in oxides by 0.46 eV on average (at worst 1.13 too low). A larger region or more virtual orbitals moved it by up to 0.03 eV in five simple closed-shell hops.", "why_null": "It wasn't run, since a region of whole shells, with all the nearest neighbours of the atoms that change, would have over about 48 occupied orbitals, the limit that was set for these machines' memory.", "barrier_eV": null}], "structures": {"about": "r²SCAN's places in the smaller cell, in Å, of the atoms near the change, at the minimum and then at the saddle, where like atoms are paired by nearness. The saddle needn't lie beside the minimum, so the arrows needn't show a single hop, and an atom's periodic image may be nearer to the guest than the place that is shown.", "unit_cell_ang": [[4.759, 0.0, 0.0], [-2.379, 4.121, 0.0], [0.0, 0.0, 12.995]], "supercell_ang": [[4.759, 8.242, 0.0], [-4.759, 8.242, 0.0], [0.0, -5.495, 8.663]], "atoms": ["Ga 0.00 0.00 0.00 → -0.33 -0.98 0.23", "Al -0.01 2.85 -1.98 → 0.10 0.23 -1.80", "Al -0.01 2.85 0.33 → 0.03 2.99 -1.37", "Al 0.00 -2.67 0.58 → 0.00 -2.80 2.30", "O -0.73 -1.17 1.43 → -0.86 -1.33 1.80", "O 0.77 -1.48 -0.77 → 0.84 -1.25 -1.03", "O 0.71 4.19 -0.74 → 0.81 4.42 -0.70", "O -0.96 -4.05 1.41 → -0.93 -4.07 1.47", "O 0.82 1.60 -0.76 → 0.92 1.50 -0.84", "O -0.71 4.14 -3.01 → -0.74 4.09 -2.80", "O -0.78 1.58 -3.00 → -0.72 1.46 -2.89", "O 1.48 2.81 -3.01 → 1.47 2.90 -2.86", "O 1.67 -2.78 1.41 → 1.60 -2.75 1.48", "O -1.52 2.79 -0.74 → -1.64 2.70 -0.73", "O 0.70 -4.16 3.53 → 0.69 -4.01 3.52", "O -0.81 4.14 1.40 → -0.95 4.21 1.42", "O -0.74 1.53 1.42 → -0.81 1.35 1.55", "O 1.51 2.90 1.40 → 1.61 2.91 1.39", "O 1.62 0.00 -2.88 → 1.52 0.13 -3.00", "O -1.71 0.24 -0.75 → -1.50 0.13 -0.79", "O 0.70 -3.93 -0.75 → 0.79 -3.95 -0.88", "O -1.45 -2.63 -0.75 → -1.41 -2.48 -0.76", "O -0.93 -1.28 -2.91 → -0.81 -1.17 -2.93", "O 1.45 0.13 1.42 → 1.36 -0.03 1.43", "O -1.67 -2.52 3.54 → -1.54 -2.68 3.64", "O 0.94 -1.28 3.53 → 0.83 -1.38 3.58", "Al -0.01 2.84 2.64 → -0.03 2.82 2.24", "Al -0.01 0.08 -3.78 → -0.03 0.08 -4.14", "Al 0.00 -2.65 4.23 → 0.00 -2.62 4.73", "Al 0.00 -2.67 -2.11 → 0.05 -2.73 -2.03", "Al 2.31 -3.98 0.06 → 2.27 -3.99 0.08", "Al -2.32 -3.99 0.07 → -2.24 -3.94 0.09", "Al -0.02 5.60 -2.10 → 0.03 5.62 -2.05", "Al 2.40 1.48 -2.10 → 2.46 1.57 -2.07", "Al 0.01 0.08 2.74 → -0.05 0.16 2.76", "Al 0.00 -5.41 2.25 → -0.04 -5.55 2.00", "Al -2.40 1.45 -2.10 → -2.45 1.53 -2.10", "Al 2.35 -4.03 2.76 → 2.45 -4.04 2.74", "Al -2.38 -4.01 2.76 → -2.46 -4.10 2.73", "Al 0.00 5.67 0.59 → 0.01 5.57 0.61", "Al -2.46 1.44 0.60 → -2.32 1.48 0.61", "Al 2.45 1.43 0.60 → 2.22 1.37 0.57", "Al 2.39 -1.28 2.25 → 2.41 -1.28 2.25", "Al -2.39 -1.29 -1.60 → -2.45 -1.29 -1.67", "Al 2.39 -1.29 -1.60 → 2.53 -1.31 -1.62", "Al -2.40 -1.28 2.25 → -2.56 -1.27 2.35", "O -1.44 5.57 -0.74 → -1.44 5.58 -0.72", "O 1.67 -5.27 1.40 → 1.63 -5.27 1.39", "O 3.07 0.22 -0.74 → 3.09 0.22 -0.80", "O 3.08 2.72 -0.73 → 3.14 2.77 -0.74", "O -3.12 -2.79 1.40 → -3.10 -2.77 1.46", "O -1.49 -5.42 3.55 → -1.49 -5.47 3.49", "Al -2.40 4.22 -3.78 → -2.38 4.26 -3.70", "Al 2.39 4.22 -3.78 → 2.41 4.21 -3.76"]}, "run_times": ["r²SCAN single point, in the DFT code, 2 runs (81 atoms): 4 to 5 s each on 16 vCPUs (AMD EPYC).", "HSE06 single point, in the DFT code, 2 runs (81 atoms): 13 to 14 s each on 16 vCPUs (AMD EPYC).", "RPA+ single point on r²SCAN's orbitals, in the DFT code, 2 runs (81 atoms): 352 to 356 s each on 32 vCPUs (AMD EPYC).", "RPA+ single point on HSE06's orbitals, in the DFT code, 2 runs (81 atoms): 459 to 510 s each on 32 vCPUs (AMD EPYC)."]}